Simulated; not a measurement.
{"series": "Ions by the loss of dmamp from Ni(dmamp)X, in the gas", "what_changes": "the ligand X", "about": "These values are gathered from the members' own records, and the series may have further members that aren't given here. A pair of members is compared in the methods that have both. The methods disagree on it if two put it in opposite orders, each by more than any stated margin, and it's otherwise too close to tell if one is within that margin. Signs are counted likewise. A percentage is null where the mean size is within the margin. Agreement between methods doesn't show that they're right.", "quantities": [{"quantity": "the threshold at 0 K of dissociative attachment, with the electron on what is lost, in eV", "methods_and_checks": ["A threshold is the least energy that an electron has to bring for the parts at rest, with no barrier or resonance calculated, and a negative one means that the step gives out energy. Single points in PySCF, in a triple-zeta basis with diffuse functions (quadruple zeta for CCSD(T)), on ωB97X-D3(BJ) structures, with a shared spin–orbit shift and, unless the value is vertical, zero-point energy. A member may never have been made. Each ion has the lowest form that any start reached. Other isomers weren't searched for, and may lie lower. Thresholds of attachment aren't checked against measurements."], "members": [{"member": "e⁻ + NiH(dmamp) → NiH + dmamp⁻ (X = H)", "note": "In the reference determinant of B2GP-PLYP-D3(BJ), NiH is a mixture of spins (⟨S²⟩ is 1.41, against 0.75 for a pure doublet), which makes B2GP-PLYP-D3(BJ) less sure.", "ωB97M-V": 1.67, "PBE0-D3(BJ)": 1.8, "r²SCAN-D4": 2.05, "B2GP-PLYP-D3(BJ)": 2.2}, {"member": "e⁻ + NiF(dmamp) → NiF + dmamp⁻ (X = F)", "note": "In r²SCAN-D4, NiF slid away from the electronic state that it started in.", "ωB97M-V": 2.61, "PBE0-D3(BJ)": 2.8, "r²SCAN-D4": 2.99, "B2GP-PLYP-D3(BJ)": 2.38}, {"member": "e⁻ + Ni(OH)(dmamp) → Ni(OH) + dmamp⁻ (X = OH, hydroxo)", "note": "In the reference determinant of B2GP-PLYP-D3(BJ), Ni(OH) is a mixture of spins (⟨S²⟩ is 1.60, against 0.75 for a pure doublet), which makes B2GP-PLYP-D3(BJ) less sure. In B2GP-PLYP-D3(BJ), Ni(OH) slid away from the electronic state that it started in.", "ωB97M-V": 2.51, "PBE0-D3(BJ)": 2.58, "r²SCAN-D4": 2.77, "B2GP-PLYP-D3(BJ)": 3.03}, {"member": "e⁻ + Ni(dmamp)2 → Ni(dmamp) + dmamp⁻ (X = dmamp, 1-dimethylamino-2-methyl-2-propoxo)", "note": "In the reference determinant of B2GP-PLYP-D3(BJ), Ni(dmamp) is a mixture of spins (⟨S²⟩ is 1.64, against 0.75 for a pure doublet), which makes B2GP-PLYP-D3(BJ) less sure. In B2GP-PLYP-D3(BJ), Ni(dmamp) slid away from the electronic state that it started in.", "ωB97M-V": 2.61, "PBE0-D3(BJ)": 2.52, "r²SCAN-D4": 2.83, "B2GP-PLYP-D3(BJ)": 3.39}], "agreement": {"margin": 0.05, "all methods": {"on_each_member's_sign": {"agree": 4, "disagree": 0}, "on_each_pair's_order": {"agree": 3, "disagree": 3}}, "PBE0-D3(BJ) against ωB97M-V": {"on_each_member's_sign": {"agree": 4, "disagree": 0}, "on_each_pair's_order": {"agree": 4, "disagree": 1, "too_close_to_tell": 1}, "mean_difference": 0.075, "mean_absolute_difference_as_percent_of_the_mean_size": 5.1, "mean_absolute_difference_in_changes_between_members_as_percent_of_their_mean_size": 30.8}, "r²SCAN-D4 against ωB97M-V": {"on_each_member's_sign": {"agree": 4, "disagree": 0}, "on_each_pair's_order": {"agree": 5, "disagree": 0, "too_close_to_tell": 1}, "mean_difference": 0.31, "mean_absolute_difference_as_percent_of_the_mean_size": 13.2, "mean_absolute_difference_in_changes_between_members_as_percent_of_their_mean_size": 20.5}, "B2GP-PLYP-D3(BJ) against ωB97M-V": {"on_each_member's_sign": {"agree": 4, "disagree": 0}, "on_each_pair's_order": {"agree": 4, "disagree": 1, "too_close_to_tell": 1}, "mean_difference": 0.4, "mean_absolute_difference_as_percent_of_the_mean_size": 21.9, "mean_absolute_difference_in_changes_between_members_as_percent_of_their_mean_size": 104.1}}}, {"quantity": "the threshold at 0 K of dissociative ionisation, in eV", "methods_and_checks": ["A threshold is the least energy that an electron has to bring for the parts at rest, with no barrier or resonance calculated, and a negative one means that the step gives out energy. Single points in PySCF, in a triple-zeta basis with diffuse functions (quadruple zeta for CCSD(T)), on ωB97X-D3(BJ) structures, with a shared spin–orbit shift and, unless the value is vertical, zero-point energy. A member may never have been made. Each ion has the lowest form that any start reached. Other isomers weren't searched for, and may lie lower. The check that follows covers only the members that are marked as within it. On 16 measured thresholds of dissociative ionisation (of halomethanes, three hydrides and three carbonyls), ωB97M-V is off by a mean of 0.25 eV (2.1%), which passes the limit of 3% that was set beforehand, as do its trends."], "members": [{"member": "e⁻ + NiH(dmamp) → NiH⁺ + dmamp + 2 e⁻ (X = H)", "ωB97M-V": 12.19, "PBE0-D3(BJ)": 12.03, "r²SCAN-D4": 12.27, "B2GP-PLYP-D3(BJ)": 12.37}, {"member": "e⁻ + NiF(dmamp) → NiF⁺ + dmamp + 2 e⁻ (X = F)", "ωB97M-V": 13.77, "PBE0-D3(BJ)": 13.64, "r²SCAN-D4": 13.83, "B2GP-PLYP-D3(BJ)": 14.01}, {"member": "e⁻ + Ni(OH)(dmamp) → Ni(OH)⁺ + dmamp + 2 e⁻ (X = OH, hydroxo)", "ωB97M-V": 12.8, "PBE0-D3(BJ)": 12.63, "r²SCAN-D4": 12.76, "B2GP-PLYP-D3(BJ)": 13.13}, {"member": "e⁻ + Ni(dmamp)2 → Ni(dmamp)⁺ + dmamp + 2 e⁻ (X = dmamp, 1-dimethylamino-2-methyl-2-propoxo)", "ωB97M-V": 10.91, "PBE0-D3(BJ)": 10.46, "r²SCAN-D4": 10.61, "B2GP-PLYP-D3(BJ)": 11.16}], "agreement": {"margin": 0.05, "all methods": {"on_each_member's_sign": {"agree": 4, "disagree": 0}, "on_each_pair's_order": {"agree": 6, "disagree": 0}}, "PBE0-D3(BJ) against ωB97M-V": {"on_each_member's_sign": {"agree": 4, "disagree": 0}, "on_each_pair's_order": {"agree": 6, "disagree": 0}, "mean_difference": -0.227, "mean_absolute_difference_as_percent_of_the_mean_size": 1.8, "mean_absolute_difference_in_changes_between_members_as_percent_of_their_mean_size": 10.6}, "r²SCAN-D4 against ωB97M-V": {"on_each_member's_sign": {"agree": 4, "disagree": 0}, "on_each_pair's_order": {"agree": 6, "disagree": 0}, "mean_difference": -0.05, "mean_absolute_difference_as_percent_of_the_mean_size": 1.0, "mean_absolute_difference_in_changes_between_members_as_percent_of_their_mean_size": 13.5}, "B2GP-PLYP-D3(BJ) against ωB97M-V": {"on_each_member's_sign": {"agree": 4, "disagree": 0}, "on_each_pair's_order": {"agree": 6, "disagree": 0}, "mean_difference": 0.25, "mean_absolute_difference_as_percent_of_the_mean_size": 2.0, "mean_absolute_difference_in_changes_between_members_as_percent_of_their_mean_size": 5.0}}}, {"quantity": "the threshold at 0 K of dissociative attachment, with the electron on what remains, in eV", "methods_and_checks": ["A threshold is the least energy that an electron has to bring for the parts at rest, with no barrier or resonance calculated, and a negative one means that the step gives out energy. Single points in PySCF, in a triple-zeta basis with diffuse functions (quadruple zeta for CCSD(T)), on ωB97X-D3(BJ) structures, with a shared spin–orbit shift and, unless the value is vertical, zero-point energy. A member may never have been made. Each ion has the lowest form that any start reached. Other isomers weren't searched for, and may lie lower. Thresholds of attachment aren't checked against measurements."], "members": [{"member": "e⁻ + NiH(dmamp) → NiH⁻ + dmamp (X = H)", "note": "The methods disagree on the spin of NiH⁻: the singlet is lower in B2GP-PLYP-D3(BJ), by up to 0.58 eV. The relaxed NiH⁻ is taken as the triplet in every method.", "ωB97M-V": 3.26, "PBE0-D3(BJ)": 3.06, "r²SCAN-D4": 3.13, "B2GP-PLYP-D3(BJ)": 3.85}, {"member": "e⁻ + NiF(dmamp) → NiF⁻ + dmamp (X = F)", "note": "The methods disagree on the spin of NiF⁻: the singlet is lower in B2GP-PLYP-D3(BJ), by up to 0.20 eV. The relaxed NiF⁻ is taken as the triplet in every method. In ωB97M-V, NiF⁻ slid away from the electronic state that it started in.", "ωB97M-V": 3.12, "PBE0-D3(BJ)": 3.02, "r²SCAN-D4": 3.04, "B2GP-PLYP-D3(BJ)": 3.45}, {"member": "e⁻ + Ni(OH)(dmamp) → Ni(OH)⁻ + dmamp (X = OH, hydroxo)", "note": "The methods disagree on the spin of Ni(OH)⁻: the singlet is lower in B2GP-PLYP-D3(BJ), by up to 0.42 eV. The relaxed Ni(OH)⁻ is taken as the triplet in every method.", "ωB97M-V": 3.46, "PBE0-D3(BJ)": 3.23, "r²SCAN-D4": 3.28, "B2GP-PLYP-D3(BJ)": 3.89}, {"member": "e⁻ + Ni(dmamp)2 → Ni(dmamp)⁻ + dmamp (X = dmamp, 1-dimethylamino-2-methyl-2-propoxo)", "note": "The methods disagree on the spin of Ni(dmamp)⁻: the singlet is lower in B2GP-PLYP-D3(BJ), by up to 0.69 eV. The relaxed Ni(dmamp)⁻ is taken as the triplet in every method. The double hybrid lies 0.63 eV outside the other functionals' range for this value. Either side may be wrong, as where one determinant describes a species badly. Its own record has more doubts.", "ωB97M-V": 4.29, "PBE0-D3(BJ)": 3.88, "r²SCAN-D4": 4.03, "B2GP-PLYP-D3(BJ)": 4.92}], "agreement": {"margin": 0.05, "all methods": {"on_each_member's_sign": {"agree": 4, "disagree": 0}, "on_each_pair's_order": {"agree": 4, "disagree": 0, "too_close_to_tell": 2}}, "PBE0-D3(BJ) against ωB97M-V": {"on_each_member's_sign": {"agree": 4, "disagree": 0}, "on_each_pair's_order": {"agree": 5, "disagree": 0, "too_close_to_tell": 1}, "mean_difference": -0.235, "mean_absolute_difference_as_percent_of_the_mean_size": 6.7, "mean_absolute_difference_in_changes_between_members_as_percent_of_their_mean_size": 25.9}, "r²SCAN-D4 against ωB97M-V": {"on_each_member's_sign": {"agree": 4, "disagree": 0}, "on_each_pair's_order": {"agree": 6, "disagree": 0}, "mean_difference": -0.162, "mean_absolute_difference_as_percent_of_the_mean_size": 4.6, "mean_absolute_difference_in_changes_between_members_as_percent_of_their_mean_size": 15.9}, "B2GP-PLYP-D3(BJ) against ωB97M-V": {"on_each_member's_sign": {"agree": 4, "disagree": 0}, "on_each_pair's_order": {"agree": 5, "disagree": 0, "too_close_to_tell": 1}, "mean_difference": 0.495, "mean_absolute_difference_as_percent_of_the_mean_size": 14.0, "mean_absolute_difference_in_changes_between_members_as_percent_of_their_mean_size": 28.6}}}]}